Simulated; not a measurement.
{"formula": "CuAs2O6", "space_group": "C2/c", "property": "effective masses", "method": {"name": "r²SCAN without spin–orbit coupling or phonons, as the bare bands' conductivity masses, averaged over each edge's carriers at 300 K", "program": "The DFT code and BoltzTraP2 26.3.1"}, "notes": ["A carrier's mass is the harmonic mean over directions.", "The distance to the next band is the least at one k-point, among the states within 0.1 eV of the edge.", "The moments are held in their order, which a real crystal may have lost at 300 K. Another order, even of nearly the same energy, can halve or double a heavy mass.", "Coordinates of k are in the reciprocal axes of the conventional cell.", "The remaining notes are on the crystal's structure and ground state.", "r²SCAN can choose the wrong magnetic order, or give one to a crystal that really has none."], "caution": "Some of these results are doubtful; see the notes after them.", "structure": {"cell": {"a": 10.374, "b": 9.001, "c": 5.271, "beta": 111.12}, "sites": [["Cu", "4e", 0, 0.1022, 0.25], ["As", "8f", 0.218, 0.4011, 0.2546], ["O", "8f", 0.1101, 0.0789, 0.6311], ["O", "8f", 0.1439, 0.4966, 0.4563], ["O", "8f", 0.1552, 0.2324, 0.1987]], "relaxed_in": "r²SCAN", "starting_structure": "a calculated one from the Alexandria database"}, "values": {"electron_mass_mₑ": 4.6, "electron_masses_by_direction_mₑ": {"at 10° from a": 3.0, "along b": 3.8, "at 10° from the normal to the ab plane": 17}, "electron_density_of_states_mass_mₑ": 5.9, "effective_density_of_conduction_states_at_300_K_per_cm3": 3.6e+20, "conduction_bottom_at": "zone-boundary point k = (0, 0, 0.5)", "distance_to_the_next_conduction_band_of_its_spin_eV": 1.01, "hole_mass_mₑ": 2.4, "hole_masses_by_direction_mₑ": {"along a": 1.5, "along b": 1.8, "normal to the ab plane": 42}, "hole_density_of_states_mass_mₑ": 3.5, "effective_density_of_valence_states_at_300_K_per_cm3": 1.6e+20, "valence_top_at": "zone-boundary point k = (1, 0, 0)", "distance_to_the_next_valence_band_of_its_spin_eV": 0.53}, "ground_state": {"method": "r²SCAN", "program": "dft", "energy_above_hull_meV_per_atom": 28, "magnetic_order": "antiferromagnetic"}, "notes_on_the_results": {"notes": ["HSE06 puts the conduction bottom at Γ, so the electrons' masses may differ from these.", "The gap of these bands, 0.81 eV, is well under HSE06's, 3.59, but HSE06 can overstate the gaps of such compounds, so either may be the nearer.", "The remaining notes are on the crystal's structure and ground state.", "The crystal lies 28 meV per atom above another structure of this formula, one from Alexandria in space group C2/m.", "Without a U, the gap in r²SCAN of a compound with moments on an open d shell can be several times too narrow."], "on_the_method": {"known_error": "We have no test on magnets or on bands as narrow as its electrons', whose masses depend strongly on the functional, and whose real carriers often hop as small polarons."}}, "run_times": {"this_property": ["r²SCAN single point with band energies, 6 runs (18 atoms, 175 k-points, spin-polarised): from 20 s (bands at 1 k-point) to 1.9 min (bands at 295 k-points) on 16 vCPUs (AMD EPYC), summing to 5.7 min.", "BoltzTraP2, band interpolation and Boltzmann transport (18 atoms, 4 bands, 361 irreducible k-points): 6 s on 4 vCPUs (Intel Xeon).", "Together these used 91 vCPU-minutes."]}}